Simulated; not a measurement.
{"material": "amorphous Zr₀.₉Ta₀.₁O₂.₀₅ on Si", "family": "amorphous insulators on silicon, germanium and other cubic channels", "design": {"channel": "Si", "host": "Zr", "guest": "Ta", "share": 0.1, "nitrogen": 0}, "what": "one cell of amorphous Zr₀.₉Ta₀.₁O₂.₀₅", "formula": "Ta4Zr31O72", "method": "Quenched from the melt with the learned potential PET-MAD, which also gave the vibrations, and relaxed with its cell in r²SCAN (our DFT code). The gap with vibrations is from one snapshot, so its difference from the gap at rest is noisy. A gap is at Γ. It passes over one filled level for every 20 anions, and up to as many empty ones that are spread over fewer than ten atoms. The optical permittivity is from r²SCAN in VASP.", "check_against_measurements": {"summary": "This method failed its check, against internal photoemission from one group on 12 channels and photoemission from seven groups on silicon. Between channels, a change in the insulator's conduction edge over the channel's valence edge was 0.68 eV off (root mean square), where 0.5 was allowed and predicting no change gives 0.70. A change of insulator was 0.69 eV off for electrons, against 0.64, and 0.87 for holes, against 0.92. Without silica, both were about twice as far off as predicting no change. Against internal photoemission, the conduction edges of insulators other than silica lay 0.5 eV too low on silicon, on average, and 0.5 eV too high on germanium. Barriers for holes were 0.7 eV too high on average, and Al₂O₃'s and HfO₂'s on silicon 0.9 to 2.3 eV too high. Nine of the alloy channels weren't compared, SiGe among them. The channel's gap, which the barrier for electrons subtracts, is unchecked, as are the density, the permittivity and the bonds.", "properties": {}}, "caveats": ["By our own rule, a cell is partly crystallised if its cations' strongest Bragg peak is over half a perfect crystal's. Glassy ones have 0.15 to 0.4 of it, and some lie between.", "The hybrid's gaps of these glasses can miss those of real films by about 2 eV either way. Silica's is 9.9 eV against a measured 8.9 (Afanas'ev and Stesmans, 2000)."], "quench_ps": 13.8, "partly_crystallised": false, "density_g_cm3": 5.635, "optical_permittivity_zz": 4.594, "gap_ev": {"r2scan": 4.189, "hse06": 5.258, "dielectric_dependent_pbe0": 5.722, "dielectric_dependent_pbe0_with_vibrations": 5.474}, "cations": {"Ta": {"anions_around": 6.25, "median_bond_angstrom": 1.997}, "Zr": {"anions_around": 6.742, "median_bond_angstrom": 2.15}}, "largest_force_left_ev_angstrom": 0.026, "structure_from_learned_potential": {"lattice_angstrom": [[11.18, 0.0, 0.0], [0.0, 11.18, 0.0], [0.0, 0.0, 11.18]], "sites_fractional": [["O", 0.1719, 0.7448, 0.7462], ["O", 0.364, 0.943, 0.4347], ["O", 0.3624, 0.9406, 0.7248], ["O", 0.595, 0.938, 0.5372], ["O", 0.4884, 0.2047, 0.827], ["O", 0.1501, 0.7536, 0.2566], ["O", 0.6466, 0.7948, 0.2531], ["Zr", 0.9343, 0.5901, 0.3508], ["Zr", 0.5356, 0.886, 0.6968], ["O", 0.443, 0.3373, 0.0128], ["Zr", 0.5303, 0.6942, 0.9604], ["O", 0.2533, 0.3932, 0.3109], ["O", 0.9196, 0.4022, 0.2887], ["Zr", 0.7671, 0.6815, 0.1397], ["Zr", 0.406, 0.404, 0.8277], ["O", 0.8363, 0.656, 0.8069], ["Zr", 0.7761, 0.9945, 0.5975], ["O", 0.1856, 0.884, 0.0292], ["O", 0.5818, 0.6164, 0.1225], ["O", 0.805, 0.9996, 0.4172], ["Zr", 0.5244, 0.8523, 0.3875], ["Zr", 0.2507, 0.5902, 0.3517], ["Zr", 0.4895, 0.5712, 0.596], ["O", 0.5015, 0.2128, 0.3842], ["O", 0.2985, 0.579, 0.1752], ["O", 0.9455, 0.6444, 0.1695], ["Zr", 0.193, 0.0553, 0.0824], ["O", 0.3969, 0.5403, 0.4391], ["O", 0.7599, 0.8137, 0.6458], ["O", 0.9118, 0.7054, 0.4768], ["Ta", 0.8967, 0.0053, 0.2739], ["O", 0.7644, 0.534, 0.0129], ["O", 0.4916, 0.4315, 0.2101], ["O", 0.6013, 0.4361, 0.4285], ["Zr", 0.3755, 0.1046, 0.3347], ["O", 0.1352, 0.6794, 0.0323], ["Zr", 0.8672, 0.4688, 0.8653], ["O", 0.4249, 0.7489, 0.6235], ["O", 0.9267, 0.3439, 0.0003], ["Ta", 0.2627, 0.8169, 0.6317], ["O", 0.0495, 0.5031, 0.8795], ["O", 0.5937, 0.0507, 0.991], ["O", 0.9475, 0.1731, 0.2369], ["Zr", 0.32, 0.1289, 0.7468], ["Zr", 0.6072, 0.4301, 0.0665], ["Zr", 0.3163, 0.4007, 0.1408], ["Ta", 0.0269, 0.8003, 0.1008], ["O", 0.8353, 0.1259, 0.9186], ["O", 0.3408, 0.5504, 0.7475], ["O", 0.2592, 0.2881, 0.8164], ["Zr", 0.5526, 0.2605, 0.5449], ["O", 0.6714, 0.9813, 0.7794], ["Zr", 0.1993, 0.6139, 0.8773], ["Zr", 0.0851, 0.1108, 0.525], ["O", 0.0327, 0.9847, 0.3943], ["O", 0.3447, 0.1699, 0.1585], ["O", 0.9023, 0.9506, 0.7532], ["O", 0.274, 0.9582, 0.226], ["O", 0.0854, 0.1406, 0.9544], ["O", 0.3512, 0.6899, 0.9545], ["O", 0.7671, 0.3297, 0.7662], ["O", 0.7395, 0.5648, 0.2856], ["Zr", 0.54, 0.5863, 0.3103], ["Zr", 0.304, 0.7671, 0.1203], ["O", 0.7682, 0.0513, 0.1619], ["O", 0.4006, 0.1667, 0.5969], ["O", 0.5774, 0.687, 0.4569], ["O", 0.6986, 0.8, 0.0105], ["O", 0.226, 0.7322, 0.4834], ["O", 0.4865, 0.3917, 0.6563], ["Zr", 0.6216, 0.9328, 0.1285], ["Zr", 0.1903, 0.888, 0.3736], ["O", 0.1988, 0.1551, 0.3836], ["O", 0.655, 0.5683, 0.647], ["O", 0.9176, 0.4916, 0.6854], ["O", 0.1448, 0.1075, 0.6995], ["O", 0.8406, 0.4813, 0.4836], ["O", 0.9311, 0.8187, 0.9702], ["O", 0.0382, 0.9734, 0.1575], ["Zr", 0.6796, 0.1714, 0.8291], ["O", 0.716, 0.3231, 0.1994], ["O", 0.5211, 0.9973, 0.2639], ["Zr", 0.9848, 0.1057, 0.8062], ["O", 0.5941, 0.7615, 0.8095], ["Zr", 0.1093, 0.3348, 0.9334], ["O", 0.4032, 0.7346, 0.295], ["O", 0.9956, 0.2868, 0.7772], ["O", 0.5358, 0.5139, 0.9113], ["O", 0.0317, 0.2859, 0.4904], ["O", 0.4674, 0.8396, 0.0695], ["Zr", 0.8881, 0.3299, 0.6127], ["Zr", 0.8151, 0.6333, 0.6165], ["Zr", 0.4564, 0.1567, 0.008], ["Zr", 0.7919, 0.8266, 0.8371], ["O", 0.9169, 0.1274, 0.6161], ["Ta", 0.7501, 0.3863, 0.3582], ["O", 0.1707, 0.9392, 0.5607], ["O", 0.2593, 0.4564, 0.9625], ["O", 0.3176, 0.0718, 0.9403], ["O", 0.6636, 0.1503, 0.6416], ["O", 0.0905, 0.5162, 0.3874], ["O", 0.1477, 0.3115, 0.1202], ["Zr", 0.8291, 0.2209, 0.0872], ["O", 0.6701, 0.2752, 0.9869], ["Zr", 0.0832, 0.3234, 0.3136], ["O", 0.8766, 0.8417, 0.2119], ["O", 0.7591, 0.2677, 0.4757]]}, "structure_after_r2scan": {"lattice_angstrom": [[11.295, -0.187, 0.16], [-0.187, 11.21, 0.147], [0.16, 0.147, 10.953]], "sites_fractional": [["O", 0.1823, 0.7409, 0.7406], ["O", 0.3567, 0.9317, 0.4462], ["O", 0.3564, 0.9455, 0.7241], ["O", 0.5955, 0.9351, 0.541], ["O", 0.4859, 0.2044, 0.826], ["O", 0.1381, 0.7517, 0.2582], ["O", 0.6406, 0.7881, 0.2533], ["Zr", 0.9473, 0.5966, 0.3401], ["Zr", 0.528, 0.8958, 0.7041], ["O", 0.4404, 0.3371, 0.0142], ["Zr", 0.5293, 0.6937, 0.9599], ["O", 0.2511, 0.3863, 0.3172], ["O", 0.9225, 0.4098, 0.2761], ["Zr", 0.7687, 0.6852, 0.1347], ["Zr", 0.4063, 0.4033, 0.8294], ["O", 0.8432, 0.6577, 0.8058], ["Zr", 0.7765, 0.9948, 0.5949], ["O", 0.1828, 0.8939, 0.0333], ["O", 0.5885, 0.6143, 0.1201], ["O", 0.784, 0.0062, 0.4091], ["Zr", 0.5158, 0.8437, 0.3991], ["Zr", 0.2586, 0.5885, 0.3615], ["Zr", 0.4952, 0.5781, 0.6053], ["O", 0.5093, 0.2068, 0.3804], ["O", 0.2888, 0.5789, 0.1768], ["O", 0.9445, 0.6486, 0.155], ["Zr", 0.196, 0.0659, 0.0945], ["O", 0.4001, 0.5379, 0.4505], ["O", 0.7765, 0.8151, 0.6381], ["O", 0.9215, 0.7087, 0.4664], ["Ta", 0.8899, 0.0044, 0.2757], ["O", 0.7659, 0.5306, 0.0106], ["O", 0.487, 0.4357, 0.2107], ["O", 0.6039, 0.4335, 0.4246], ["Zr", 0.3806, 0.0939, 0.3445], ["O", 0.1365, 0.6884, 0.0273], ["Zr", 0.875, 0.4714, 0.8659], ["O", 0.4285, 0.7627, 0.6076], ["O", 0.9279, 0.3413, 0.0012], ["Ta", 0.2652, 0.8235, 0.6175], ["O", 0.0554, 0.5028, 0.8797], ["O", 0.5884, 0.0461, 0.9866], ["O", 0.94, 0.1717, 0.2342], ["Zr", 0.3141, 0.1294, 0.7489], ["Zr", 0.6068, 0.4297, 0.0644], ["Zr", 0.3168, 0.4027, 0.1451], ["Ta", 0.0297, 0.8064, 0.0989], ["O", 0.8294, 0.1287, 0.9174], ["O", 0.3529, 0.5565, 0.7491], ["O", 0.2582, 0.2892, 0.8142], ["Zr", 0.5501, 0.264, 0.5414], ["O", 0.6802, 0.9778, 0.7754], ["Zr", 0.2058, 0.6162, 0.877], ["Zr", 0.0782, 0.104, 0.5281], ["O", 0.0028, 0.9793, 0.4166], ["O", 0.3484, 0.1671, 0.1677], ["O", 0.9116, 0.9519, 0.7513], ["O", 0.2835, 0.9481, 0.2257], ["O", 0.082, 0.1367, 0.9625], ["O", 0.3526, 0.6934, 0.9552], ["O", 0.773, 0.3271, 0.7654], ["O", 0.7455, 0.5699, 0.2857], ["Zr", 0.5463, 0.5875, 0.3115], ["Zr", 0.299, 0.771, 0.1214], ["O", 0.7667, 0.0465, 0.1561], ["O", 0.3916, 0.1701, 0.5903], ["O", 0.5831, 0.6837, 0.4592], ["O", 0.6969, 0.8013, 0.0035], ["O", 0.2194, 0.7335, 0.477], ["O", 0.4877, 0.3943, 0.6575], ["Zr", 0.6187, 0.9285, 0.1294], ["Zr", 0.1677, 0.897, 0.367], ["O", 0.1969, 0.1153, 0.3798], ["O", 0.663, 0.5674, 0.645], ["O", 0.9241, 0.495, 0.6834], ["O", 0.1417, 0.1056, 0.7014], ["O", 0.8502, 0.4841, 0.4792], ["O", 0.933, 0.8315, 0.9693], ["O", 0.0531, 0.9679, 0.1913], ["Zr", 0.6767, 0.1694, 0.8255], ["O", 0.716, 0.3286, 0.1999], ["O", 0.5207, 0.9892, 0.2708], ["Zr", 0.9822, 0.1067, 0.8135], ["O", 0.5872, 0.7584, 0.7985], ["Zr", 0.1104, 0.3338, 0.9329], ["O", 0.404, 0.7239, 0.2983], ["O", 0.0034, 0.2881, 0.7753], ["O", 0.5366, 0.516, 0.9111], ["O", 0.0362, 0.2793, 0.4835], ["O", 0.4682, 0.836, 0.0707], ["Zr", 0.8939, 0.3328, 0.6121], ["Zr", 0.8225, 0.6358, 0.6126], ["Zr", 0.4607, 0.1582, 0.0129], ["Zr", 0.7993, 0.8269, 0.8316], ["O", 0.9083, 0.134, 0.6216], ["Ta", 0.7553, 0.3928, 0.3579], ["O", 0.1587, 0.936, 0.5599], ["O", 0.2597, 0.4557, 0.9634], ["O", 0.3166, 0.0789, 0.9479], ["O", 0.6495, 0.1491, 0.6405], ["O", 0.0924, 0.5137, 0.3828], ["O", 0.152, 0.2994, 0.1225], ["Zr", 0.8201, 0.2204, 0.0881], ["O", 0.6595, 0.2687, 0.9906], ["Zr", 0.0758, 0.3303, 0.3071], ["O", 0.8733, 0.8423, 0.2089], ["O", 0.7615, 0.2735, 0.4791]]}, "run_times": ["r²SCAN and HSE06 on the channel's crystal in our DFT code (8 atoms): 26 s on 16 vCPUs (Intel Xeon).", "melt, quench and vibrations of the glass with PET-MAD, 6 runs (107 atoms): 2,308 to 2,404 s each on 4 vCPUs (AMD EPYC).", "r²SCAN relaxation of the glass in our DFT code, 6 runs (107 atoms): 113 to 614 s each on 16 vCPUs (AMD EPYC, Intel Xeon).", "levels of the glass in our DFT code, once with HSE06 and twice with dielectric-dependent PBE0, 6 runs (107 atoms): 336 to 632 s each on 16 vCPUs (AMD EPYC, Intel Xeon).", "melt and quench of the insulator on the channel with PET-MAD, 10 runs (214 atoms): 553 to 1,282 s each on 16 vCPUs (AMD EPYC, Intel Xeon).", "r²SCAN relaxation of the stack in our DFT code, 10 runs (214 atoms): 84 to 175 s each on 16 vCPUs (AMD EPYC, Intel Xeon)."]}